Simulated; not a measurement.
{"formula": "SrMnAsF", "space_group": "P4/nmm", "property": "dielectric response", "method": {"name": "r²SCAN finite displacements for the vibrations and the Born charges, by forces and Berry phases, and HSE06 perturbation theory for the electronic permittivity, at 0 K, in its magnetic order", "program": "dft", "known_error": "In our tests of this method on magnetic insulators in which HSE06 gave a value, most of them with a U, the electronic permittivity was typically 5% from the measured one (12 crystals, whose mean errors reached 10%), and the static one typically 7% (15, many measured at room temperature, whose mean errors reached 21%)."}, "notes": ["Perturbation theory here doesn't take r²SCAN with spin, so the electronic permittivity is HSE06's, on the same structure.", "The indices and the reflectance, at normal incidence, hold well below the gap and above the vibrations, and the polarisability is by Clausius and Mossotti's relation. A single permittivity is a mean over directions, and the single index and the reflectance follow from the mean electronic permittivity. The principal indices are listed lowest first, and the birefringence is their spread.", "Tensors have x along a and y in the plane of a and b, and a Born tensor is that of the atom at its site's listed position, with a row for each direction of the field.", "The listed frequencies are harmonic, at Γ and transverse, with each degenerate set given once. Stability away from Γ wasn't calculated.", "The remaining notes are on the crystal's structure and ground state.", "r²SCAN can choose the wrong magnetic order, or give one to a crystal that really has none."], "caution": "Some of these results are doubtful; see the notes after them.", "structure": {"origin_choice": 2, "cell": {"a": 4.129, "c": 9.104}, "sites": [["Sr", "2c", 0.25, 0.25, 0.3485], ["Mn", "2a", 0.75, 0.25, 0], ["As", "2c", 0.25, 0.25, 0.835], ["F", "2b", 0.75, 0.25, 0.5]], "relaxed_in": "r²SCAN", "starting_structure": "a calculated one from the Open Quantum Materials Database"}, "values": {"static_permittivity": 12.3, "electronic_permittivity": 6.14, "ionic_permittivity": 6.15, "refractive_index": 2.48, "principal_refractive_indices": [2.075, 2.657, 2.657], "birefringence": 0.582, "reflectance_below_the_gap": 0.181, "electronic_polarisability_Å3_per_formula_unit": 11.7, "static_permittivity_tensor": [[12.8, 0, 0], [0, 12.8, 0], [0, 0, 11.2]], "electronic_permittivity_tensor": [[7.06, 0, 0], [0, 7.06, 0], [0, 0, 4.31]], "born_charges_e": [{"site": "Sr", "mean": 2.86, "tensor": [[2.6, 0, 0], [0, 2.6, 0], [0, 0, 3.38]]}, {"site": "Mn", "mean": 0.92, "tensor": [[1.3, 0, 0], [0, 1.3, 0], [0, 0, 0.17]]}, {"site": "As", "mean": -2.08, "tensor": [[-2.53, 0, 0], [0, -2.53, 0], [0, 0, -1.17]]}, {"site": "F", "mean": -1.71, "tensor": [[-1.37, 0, 0], [0, -1.37, 0], [0, 0, -2.39]]}], "infrared_active_frequencies_cm-1": [75, 101, 214, 231, 241, 289], "permittivity_that_each_adds": [1.55, 1.13, 1.16, 1.14, 0.54, 0.63], "other_optical_frequencies_cm-1": [105, 124, 157, 168, 191, 223, 228, 293], "highest_polar_longitudinal_frequency_cm-1": 371}, "ground_state": {"method": "r²SCAN", "program": "dft", "energy_above_hull_meV_per_atom": 0, "magnetic_order": "antiferromagnetic"}, "notes_on_the_results": {"notes": ["Of the 6.15 that the ions add to the mean permittivity, 1.55 comes from the vibration at 75 cm⁻¹ (kinetic energy 46% Sr, 24% Mn and 22% As), 1.16 from that at 214 cm⁻¹ (53% Mn and 46% As) and 1.14 from that at 231 cm⁻¹ (83% F and 17% Sr). The polar vibrations' mean frequency, weighted by what each adds and taken over inverse squares, is 117 cm⁻¹.", "The lowest optical vibration's kinetic energy is 46% Sr, 24% Mn and 22% As, and the highest one's 97% F.", "Where the gap without exact exchange is narrow or closed, as it is here, HSE06's electronic permittivity can be far off.", "Whether it has a gap depends on its magnetic state, since it is a metal in at least one other that was tried.", "The structure's symmetry forbids piezoelectricity.", "For comparison, the crystal was relaxed again and calculated wholly in PBEsol, with a U of 3.9 eV on Mn. Its volume there is 0.8% larger. Its gap on the k-mesh is then 1.39 eV. That gives a mean electronic permittivity of 6.92 and a static one of 14.3, with the lowest vibration at 71 cm⁻¹. That relaxation, and any run in PBEsol with phonons or Berry phases, count in this record's times, but not in its values.", "The remaining notes are on the crystal's structure and ground state.", "Without a U, the gap in r²SCAN of a compound with moments on an open d shell can be several times too narrow."]}, "run_times": {"this_property": ["r²SCAN finite-difference Γ-point phonons with their ground state (8 atoms, 144 k-points, spin-polarised): 46 s on 16 vCPUs (AMD EPYC).", "r²SCAN single point with Berry-phase polarisation, 7 runs (8 atoms, 324 k-points, spin-polarised): 27 to 54 s each on 4 vCPUs (Intel Xeon), summing to 4.9 min.", "r²SCAN single point with Berry-phase polarisation, 4 runs (8 atoms, 324 k-points, spin-polarised): 8 to 37 s each on 16 vCPUs, summing to 77 s.", "HSE06 single point (8 atoms, 64 k-points, spin-polarised): 66 s on 16 vCPUs (Intel Xeon).", "HSE06 DFPT permittivity and Born charges with their ground state (8 atoms, 64 k-points, further k-points of its own for the field's response, spin-polarised): 9.0 min on 32 vCPUs (Intel Xeon).", "PBEsol+U single point, 2 runs (8 atoms, spin-polarised): 8 s (64 k-points) and 14 s (256 k-points) on 4 vCPUs (AMD EPYC).", "PBEsol+U relaxation (8 atoms, 64 k-points, spin-polarised, 6 steps): 15 s on 4 vCPUs (AMD EPYC).", "PBEsol+U single point with band energies, 6 runs (8 atoms, 256 k-points, spin-polarised): from 13 s (bands at 6 k-points) to 22 s (bands at 55 k-points) on 4 vCPUs (AMD EPYC), summing to 1.7 min.", "PBEsol+U DFPT Γ-point phonons, permittivity and Born charges with their ground state (8 atoms, 144 k-points, further k-points of its own for the field's response, spin-polarised): 29 s on 16 vCPUs (AMD EPYC).", "Together these used 6.3 vCPU-hours."]}}